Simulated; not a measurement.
{"formula": "TiSi2O6", "space_group": "C2/c", "property": "electric field gradients and quadrupole couplings", "method": {"name": "r²SCAN", "program": "dft", "known_error": "In our tests on 74 crystals, 83 quadrupole couplings of various elements lay typically 10% from the measured ones, and within 25% four times in five, though small ones can be far off."}, "notes": ["The gradients are for atoms at rest. Vzz is the tensor's principal value of largest size. A coupling is the size of eQVzz/h, for the isotope's tabulated quadrupole moment Q (Stone, IAEA, INDC(NDS)-0833, 2021). A site's number counts its element's sites in the structure's order.", "The remaining notes are on the crystal's structure and ground state.", "In a wide-gap oxide of Ti, V, Nb, Ta, Mo or W, the gap in r²SCAN is typically 0 to 15% below the measured edge of absorption, by our tests."], "caution": "Some of these results are doubtful; see the notes after them.", "structure": {"cell": {"a": 9.614, "b": 8.731, "c": 5.312, "beta": 109.92}, "sites": [["Ti", "4e", 0, 0.1084, 0.25], ["Si", "8f", 0.2017, 0.4164, 0.25], ["O", "8f", 0.1166, 0.0697, 0.6332], ["O", "8f", 0.1398, 0.2422, 0.2227], ["O", "8f", 0.1419, 0.4932, 0.9576]], "relaxed_in": "r²SCAN", "starting_structure": "a calculated one from the Materials Project"}, "values": {"sites": {"Ti": {"Vzz_1e21_V_per_m2": -2.21, "asymmetry": 0.5, "Vzz_axis": "at 45° to its shortest bond (to O)", "isotope": "49Ti", "quadrupole_coupling_size_MHz": 13.2, "highest_NQR_line_MHz": 2.75}, "Si": {"Vzz_1e21_V_per_m2": 1.65, "asymmetry": 0.03}, "O1": {"Vzz_1e21_V_per_m2": 4.96, "asymmetry": 0.87, "isotope": "17O", "quadrupole_coupling_size_MHz": 3.07, "highest_NQR_line_MHz": 0.829}, "O2": {"Vzz_1e21_V_per_m2": 5.57, "asymmetry": 0.05, "isotope": "17O", "quadrupole_coupling_size_MHz": 3.45, "highest_NQR_line_MHz": 1.03}, "O3": {"Vzz_1e21_V_per_m2": 8.95, "asymmetry": 0.13, "isotope": "17O", "quadrupole_coupling_size_MHz": 5.54, "highest_NQR_line_MHz": 1.66}}}, "ground_state": {"method": "r²SCAN", "program": "dft", "energy_above_hull_meV_per_atom": 24, "magnetic_order": "none"}, "notes_on_the_results": {"notes": ["Where the asymmetry is near 1, Vzz's sign and axis say little."]}, "run_times": {"this_property": ["r²SCAN single point with electric field gradients (18 atoms, 175 k-points): 6 s on 16 vCPUs (AMD EPYC)."]}}